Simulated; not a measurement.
{"formula": "K2PdCl6", "space_group": "Fm-3m", "property": "refractive index and optical absorption", "method": {"name": "r²SCAN by independent particles, moved to HSE06's gap, without excitons, local fields, phonons or spin–orbit coupling", "program": "dft", "known_error": "In our tests on 54 crystals with direct gaps over 1.2 eV, it missed the refractive index measured below the gap by 3% on average, while Abbe numbers were about a quarter too high, and absorption near the edge was often only half the measured."}, "notes": ["The onsets share the error of HSE06's gap. We have no test on such crystals, and in our tests on nine compounds of Pd, Pt or Ir without moments, none an oxide, fluoride or chloride, HSE06 missed the measured gap by 0.3 eV on average, either way.", "The remaining notes are on the crystal's structure and ground state.", "In our tests on compounds of Rh, Ir, Pd, Pt or Au with oxygen or a halogen, the gap in r²SCAN was typically 30 to 50% narrower than HSE06's, which may itself be too wide."], "caution": "Some of these results are doubtful; see the notes after them.", "values": {"refractive_index_at_long_wavelengths": 2.03, "electronic_permittivity": 4.14, "refractive_index_at_589_nm": 2.22, "abbe_number": null, "onset_of_direct_absorption_at_1_per_μm_eV": 2.82, "onset_above_band_gap_eV": 0.58, "onset_of_direct_absorption_at_10_per_μm_eV": 2.96, "direct_absorption_at_589_nm_per_μm": 0, "efficiency_of_an_ideal_solar_cell_0.5_μm_thick_by_direct_absorption_percent": 6.2}, "structure": {"cell": {"a": 9.758}, "sites": [["K", "8c", 0.25, 0.25, 0.25], ["Pd", "4a", 0, 0, 0], ["Cl", "24e", 0.2385, 0, 0]], "relaxed_in": "r²SCAN", "starting_structure": "a measured one from the Crystallography Open Database"}, "ground_state": {"method": "r²SCAN", "program": "dft", "energy_above_hull_meV_per_atom": 0, "magnetic_order": "none"}, "notes_on_the_results": {"notes": ["Every transition is moved up by 0.92 eV, which makes the least direct gap 2.27 eV, as in HSE06. The band gap in HSE06 is 2.25 eV, and without phonons nothing is absorbed between the two.", "The transition across r²SCAN's least direct gap, at X, is forbidden or nearly so: its Kane energy 2|p|²/m is under 0.01 eV. The first transition at that point whose mean Kane energy is 1 eV or more lies 1.55 eV higher.", "Direct absorption that is under 1 per μm, but can still matter in a thick piece, begins at the least direct gap of 2.27 eV.", "Up to 9 eV, the mean ε₂, smoothed, has peaks of 6.0 at 3.5 eV, 1.7 at 4.3 eV and 5.6 at 5.2 eV.", "The index rises by 0.2377 from 656 to 486 nm, for an Abbe number of 5.2, which doesn't count, since the crystal absorbs at or near those wavelengths.", "Sunlight (AM1.5G) offers 9.8 mA/cm² above the band gap of 2.25 eV, of which a film 500 nm thick on a mirror, with no reflection at its front, absorbs 3.5. With only the radiative loss of a perfect absorber with that gap, a film's efficiency would be 6.2%."]}, "run_times": {"this_property": ["HSE06 single point (9 atoms, 4×4×4 k-mesh): 9 s on 16 vCPUs (AMD EPYC).", "r²SCAN single point with independent-particle optics, 2 runs (9 atoms, 4×4×4 k-mesh): 7 s (1 k-point for the optics, 20 empty bands) and 37 s (48 empty bands) on 4 vCPUs (AMD EPYC).", "Together these used 5.3 vCPU-minutes."]}}